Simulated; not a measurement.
{"formula": "LaHBr2", "space_group": "P6_3/mmc", "property": "Seebeck coefficient against doping and temperature", "of": {"carriers": "electrons"}, "method": {"name": "Boltzmann equation at a constant relaxation time, on HSE06's bands with spin–orbit coupling", "program": "The DFT code and BoltzTraP2 26.3.1", "known_error": "In our only tests with gaps over 1 eV in r²SCAN, on three oxides and TiCoSb, whose gaps reach 2.2 eV, it fell short of all 14 measured coefficients, typically by a third. Our tests had bands that were fitted to HSE06's levels at fewer k-points. Our checks add no k-points between the lines that a note describes, so a value can occasionally be off by several times what they show, above all where many bands cross near an edge, as in a supercell."}, "notes": ["Each mass is that of one parabolic band with as many electrons and the same conductivity or Seebeck coefficient.", "The values without an axis are for grains of all orientations side by side.", "While one sign of carrier conducts, the coefficient depends on how the relaxation time changes with energy, and not on its length. The second set of values has scattering in proportion to the density of states, which in doped crystals missed measurements by more, nearly always falling short, and sometimes had the wrong sign.", "Doping only moves the Fermi level in the static crystal's bands, which is crude at 10²¹ per cm³. Phonon drag and polarons are left out, and whether the crystal can be so doped or so heated isn't calculated.", "The remaining notes are on the crystal's structure and ground state.", "The gap of a halide in r²SCAN+rVV10 is typically 25 to 35% too narrow, by our tests."], "values": {"net_doping_per_cm3": [1e+18, 1e+19, 1e+20, 1e+21], "seebeck_coefficient_microvolt_per_K": {"300 K": [-498, -302, -134, -75], "600 K": [-643, -446, -263, -149], "900 K": [-750, -552, -360, -203]}, "seebeck_coefficient_with_scattering_by_density_of_states_microvolt_per_K": {"300 K": [-436, -242, -66, 29], "600 K": [-536, -339, -149, -14], "900 K": [-615, -417, -223, -70]}, "seebeck_coefficient_by_axis_microvolt_per_K": {"a": {"300 K": [-497, -302, -131, -67], "600 K": [-637, -440, -258, -150], "900 K": [-749, -551, -360, -207]}, "c": {"300 K": [-501, -308, -160, -104], "600 K": [-686, -490, -307, -146], "900 K": [-756, -558, -363, null]}}, "conductivity_over_relaxation_time_1e18_per_ohm_m_s": {"300 K": [0.033, 0.32, 2.9, 14], "600 K": [0.022, 0.21, 2.0, 13], "900 K": [0.016, 0.16, 1.5, 13]}, "conductivity_over_relaxation_time_by_axis_1e18_per_ohm_m_s": {"a": {"300 K": [0.045, 0.44, 4.0, 16], "600 K": [0.029, 0.28, 2.6, 17], "900 K": [0.021, 0.21, 2.0, 17]}, "c": {"300 K": [0.0085, 0.083, 0.73, 8.2], "600 K": [0.0071, 0.071, 0.7, 6.5], "900 K": [0.006, 0.059, 0.59, null]}}, "fermi_level_above_the_conduction_band_bottom_eV": {"300 K": [-0.08, -0.02, 0.06, 0.19], "600 K": [-0.25, -0.13, 0.0, 0.16], "900 K": [-0.45, -0.27, -0.09, 0.12]}, "conductivity_mass_in_electron_masses": {"300 K": [0.86, 0.87, 0.98, 2.1], "600 K": [1.3, 1.3, 1.4, 2.1], "900 K": [1.8, 1.8, 1.9, 2.2]}, "seebeck_mass_in_electron_masses": {"300 K": [1.0, 1.0, 1.1, 2.6], "600 K": [1.6, 1.6, 1.8, 3.0], "900 K": [2.4, 2.4, 2.5, 3.3]}, "highest_power_factor_over_relaxation_time_1e10_W_per_m_K2_s": {"300 K": 7.6, "600 K": 30, "900 K": 53}, "doping_at_that_power_factor_per_cm3": {"300 K": 1e+21, "600 K": 1e+21, "900 K": 1e+21}, "seebeck_coefficient_at_that_power_factor_microvolt_per_K": {"300 K": -75, "600 K": -149, "900 K": -203}, "with_a_coefficient_of_at_least_100_microvolt_per_K": {"highest_power_factor_over_relaxation_time_1e10_W_per_m_K2_s": {"300 K": 5.2}, "doping_at_that_power_factor_per_cm3": {"300 K": 1e+20}, "seebeck_coefficient_at_that_power_factor_microvolt_per_K": {"300 K": -125}}, "gap_of_these_bands_eV": 4.87}, "structure": {"cell": {"a": 4.096, "c": 13.96}, "sites": [["La", "2b", 0, 0, 0.25], ["H", "2c", "1/3", "2/3", 0.25], ["Br", "4f", "1/3", "2/3", 0.6103]], "relaxed_in": "r²SCAN+rVV10", "starting_structure": "a calculated one from the Materials Project"}, "ground_state": {"method": "r²SCAN+rVV10", "program": "dft", "energy_above_hull_meV_per_atom": 0, "magnetic_order": "none"}, "notes_on_the_results": {"notes": ["HSE06's levels were calculated at every k-point. A rough fit to them, from r²SCAN's bands, served only to choose the first of those k-points.", "The bands have a gap of 4.87 eV, against a gap of 4.19 eV in r²SCAN with spin–orbit coupling. HSE06 places f bands only roughly, so these results would be unreliable if the narrow f bands of La lay near a band edge, which this calculation doesn't tell.", "The sums count the calculated bands' states within 1.2 eV of the band edges, with BoltzTraP2's limit on the Fermi function's argument (fd._FD_XMAX) set to 60. For the second set, our script finds the mean squared velocity at each energy in bins of 0.005 meV, on up to eight randomly shifted k-meshes.", "BoltzTraP2 interpolated the bands from 140 k-points that symmetry leaves distinct, and misses further points near the edges by about 2 meV. The crystal's lattice planes lie up to 14.0 Å apart, so each k-point near a band edge was put on a line of 12 across the zone, at right angles to those planes. As a check, the sums were repeated with lines of half as many, and with a Fourier series that is smoother from one line to the next, each time with other random shifts. That changes the given tables of Seebeck coefficients and conductivities by 5% or less, with a coefficient's size taken as at least 86 μV/K and at most 500. Any that it changes by over 5%, or doesn't give, is null, as is an axis's coefficient wherever its conductivity is. So is any mass or power factor that rests on one, or itself changes by over 10%, or whose best doping isn't settled.", "The highest power factor is sought among the dopings of 10¹⁷ to 10²¹ per cm³ that give the coefficient the carriers' own sign, and leave the Fermi level within 0.5 eV of the gap. At 300, 600 and 900 K it is still rising at one of those limits. At 300 K its coefficient is under 100 μV/K in size, so the carriers' own conduction of heat would leave a poor thermoelectric."]}, "run_times": {"this_property": ["r²SCAN single point, 2 runs (8 atoms): 8 s (72 k-points) and 9 s (243 k-points) on 4 vCPUs (AMD EPYC).", "r²SCAN single point with band energies, 2 runs (8 atoms, 72 k-points): 7 s (bands at 3 k-points) and 11 s (bands at 46 k-points) on 4 vCPUs (AMD EPYC).", "r²SCAN+SOC single point with band energies, 3 runs (8 atoms, 72 k-points): from 6 s (bands at 24 k-points) to 9 s (bands at 32 k-points) on 16 vCPUs (AMD EPYC), summing to 22 s.", "r²SCAN+SOC single point with band energies, 2 runs (8 atoms, 72 k-points, bands at 10 k-points): 10 to 11 s each on 4 vCPUs (AMD EPYC).", "Gaussian-process model of a hybrid's correction to the bands, 4 runs: 1 to 2 s each on 4 vCPUs (AMD EPYC), summing to 5 s.", "HSE06+SOC single point with band energies, 3 runs (8 atoms, 50 k-points, light settings): from 50 s (bands at 3 k-points) to 99 s (bands at 16 k-points) on 16 vCPUs (AMD EPYC), summing to 4.0 min.", "HSE06+SOC single point with band energies, 2 runs (8 atoms, 50 k-points, light settings): 3.8 min (bands at 71 k-points) and 6.3 min (bands at 89 k-points) on 16 vCPUs (Intel Xeon).", "BoltzTraP2, band interpolation and Boltzmann transport, 3 runs (8 atoms, 16 bands): from 52 s to 70 s (both of those: 140 irreducible k-points) on 4 vCPUs (AMD EPYC), summing to 3.1 min.", "Together these used 4.1 vCPU-hours."]}}